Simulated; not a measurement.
{"film": "amorphous In–Ga–Zn oxide (In:Ga:Zn = 1:1:4)", "defect": "one added H", "method": "Plane-wave PAW DFT in VASP 6.6.1, with the potentials In_d, Ga_d_GW, Zn, O and H, at 450 eV, in a periodic amorphous cell of about 72 metal atoms, made self-consistent at the one k-point (¼, ¼, ¼). Each run begins with a rough one in PBEsol, which in a charged cell gives a BRMIX warning, as it starts from neutral atoms. Every run is a single point at a structure that r²SCAN relaxed in our DFT code, in a cell that a learned potential had quenched. A defect's structure is a minimum from a search about one site. It needn't be the lowest there, nor its charge the stable one. The cell has one defect for about 100 O, and a uniform background cancels any charge. Its O are matched to the perfect film's by the least movement, which also names any vacant site, and a distance from the defect is from the nearest of that site and its H. r²SCAN and LAK are meta-GGAs, and HSE06 is a screened hybrid. A quadrupole coupling, as NMR sees it, is C_Q = eQV_zz/h, where V_zz is the largest principal value in size of the electric field gradient at the nucleus, with the atoms at rest and no spin. η is that tensor's asymmetry, from 0 to 1, and near 1 the sign of C_Q means little. Q is 2.85783 for ²H, −25.58 for ¹⁷O, 772 for ¹¹⁵In, 107 for ⁷¹Ga and 122 for ⁶⁷Zn, in mb (Pyykkö, Mol. Phys. 116, 1328, 2018), the last good to 8%. The cores are frozen, so their polarisation is left out. The atoms described are any H, any hydroxyl's O, the nearest metal to any H on metal and, where electrons are trapped, the nearby metal or pair of metals whose spheres gain most s electrons in r²SCAN. Beside an H, those must also match the metals that hold the electrons in our DFT code. If that leaves no O or no metal, the most changed one is added, which is that within 4 Å whose 1s level the defect moves most, up or down. In, Ga and Zn count as bonded to O within 2.65, 2.35 and 2.5 Å, and to H within 2.45, 2.2 and 2.25, and H to O within 1.3.", "film's_making": "The film is modelled by 6 cubic, periodic and stoichiometric cells of 156 atoms, with no surface and no hydrogen of their own. A learned potential cooled each from a melt, at 10 K/ps from 1,900 to 700 K, at no pressure. 2 more of this film's cells were dropped for beginning to crystallise. r²SCAN relaxed the cells to zero pressure, though a cube keeps a shear stress of about 1 GPa, and aged them: it put a vacancy (neutral, and +2) or a proton at each O, or a hydride beside each metal atom, relaxed, undid that and relaxed again, and kept any form that was over 0.04 eV lower with no O–O or metal–metal bond. A wider search can still find lower ones. A sputtered or ALD film isn't made so, and its structure may differ.", "known_errors": "Against PySCF's r²SCAN with all electrons in 11 small molecules, the gradients at In, Ga and Zn were on average 10 to 12% too small with the usual potentials, and 2 to 4% with semicore ones, which free the next s and p shells. With either they were about 4% too small at O, and 3% too large at H. In four cells of amorphous InGaZnO₄, semicore potentials raised In's by 10%, Ga's by 9% and Zn's by 4%. No value here is corrected for that. In five defects' cells with the usual potentials, a cutoff of 600 eV or four k-points moved an element's in r²SCAN by under 1% on average. No larger cell was tried, and no second code has repeated a film.", "lab_check": "Against seven measured couplings of Zn, Ga and O in crystalline oxides and hydroxides, r²SCAN's median miss was 20%, which misses our bar of 15%, LAK's 20% and HSE06's 18%. r²SCAN's were 20 to 26% too small at three Ga, 43% at the one Zn, and up to 17% too large at three O. With semicore potentials, which we tried afterwards, its median miss was 18%. We found none at In or H, or in a film.", "series": "Quadrupole couplings: added H atoms in amorphous In–Ga–Zn oxide (In:Ga:Zn = 1:1:4)", "cell": {"name": "cell 3, site 128", "atoms_with_no_defect": "In12 Ga12 Zn48 O84", "side_Å": 12.46, "film's_density_g/cm³": 5.7}, "charge": "−1", "hydrogen_is": "a hydroxyl", "atoms_within_4_Å_of_the_defect_or_described_below,_by_their_numbers_in_this_cell,_xyz_in_Å": "H 156: 0.00 0.00 0.00; O 118: 0.16 0.78 0.58; O 132: 0.14 -1.74 -0.63; Ga 17: 1.96 -1.44 -0.59; Zn 61: 2.00 1.62 0.58; Zn 62: -0.13 0.21 2.63; In 11: -0.93 2.47 -0.20; O 129: 2.53 0.31 -0.72; O 104: -2.44 0.98 -0.37; Zn 39: -0.56 -2.45 1.10; O 128: -1.45 -1.08 2.19; Zn 44: -2.86 0.02 1.34; Zn 56: -2.74 -0.03 -2.12; O 133: 2.64 -2.18 0.96; In 5: -0.88 -2.59 -2.35; O 105: 1.16 3.42 -0.04; Zn 67: -0.16 1.15 -3.42; O 124: -0.52 2.74 -2.31; O 147: -1.33 -0.41 -3.45; O 142: -2.78 -1.88 -1.65; O 125: 1.58 -0.56 3.40; O 114: 1.66 0.38 -3.57; Ga 20: 3.01 0.83 -2.42; In 9: 0.21 2.49 3.47", "about_this_form": ["In r²SCAN this form's highest filled level lies over the conduction edge or within 0.3 eV of it, so in a larger cell the band may take its electrons.", "Its H is bonded as at charge +1, and metals nearby trap the two further electrons. Except in Ga-rich films with no In, such forms nearly always lie over their site's form at +1 in HSE06, even with the Fermi level at the conduction edge."], "nuclei": [{"nucleus": "²H of atom 156", "is": "a hydroxyl's H", "neighbours_(and_how_many_O_each_metal_has)": "nearest O at 0.984 and 1.85 Å; its O has Zn at 2.02 Å (4 O), Zn at 2.14 Å (3 O), In at 2.16 Å (5 O)", "C_Q_MHz": {"r²SCAN": 0.234, "LAK": 0.233, "HSE06": 0.235}, "η": {"r²SCAN": 0.03, "LAK": 0.03, "HSE06": 0.03}}, {"nucleus": "¹⁷O of atom 118", "is": "a hydroxyl's O", "neighbours_(and_how_many_O_each_metal_has)": "Zn at 2.02 Å (4 O), Zn at 2.14 Å (3 O), In at 2.16 Å (5 O); H at 0.984 Å", "from_the_defect_Å": 0.98, "in_the_perfect_film": "Zn at 2.01 Å (4 O), In at 2.10 Å (5 O), Zn at 2.10 Å (5 O), In at 2.17 Å (5 O)", "moved_from_there_Å": 1.17, "in_the_perfect_film_in_r²SCAN": {"C_Q_MHz": -3.5, "η": 0.38}, "C_Q_MHz": {"r²SCAN": -5.52, "LAK": -5.79, "HSE06": -5.58}, "η": {"r²SCAN": 0.61, "LAK": 0.57, "HSE06": 0.62}}, {"nucleus": "¹¹⁵In of atom 9", "is": "a metal with a share of the trapped electrons", "neighbours": "O at 2.07, 2.09 and 2.27 Å; nearest metal Zn at 2.45 Å", "from_the_defect_Å": 4.27, "in_the_perfect_film": "O at 2.00, 2.06, 2.17, 2.17 and 2.29 Å; nearest metal Zn at 2.67 Å", "moved_from_there_Å": 0.53, "s_electrons_gained_in_r²SCAN": 0.2, "in_the_perfect_film_in_r²SCAN": {"C_Q_MHz": -203, "η": 0.47}, "C_Q_MHz": {"r²SCAN": -469, "LAK": -485, "HSE06": -500}, "η": {"r²SCAN": 0.68, "LAK": 0.64, "HSE06": 0.66}}, {"nucleus": "⁶⁷Zn of atom 62", "is": "a metal with a share of the trapped electrons", "neighbours": "O at 1.90, 2.03 and 2.14 Å; nearest metal In at 2.45 Å", "from_the_defect_Å": 2.64, "in_the_perfect_film": "O at 1.91, 2.07, 2.10, 2.13 and 2.19 Å; nearest metal In at 2.67 Å", "moved_from_there_Å": 0.69, "s_electrons_gained_in_r²SCAN": 0.11, "in_the_perfect_film_in_r²SCAN": {"C_Q_MHz": -15.8, "η": 0.51}, "C_Q_MHz": {"r²SCAN": -30.3, "LAK": -31.2, "HSE06": -31.9}, "η": {"r²SCAN": 0.65, "LAK": 0.65, "HSE06": 0.64}}], "other_atoms_within_4_Å": {"columns": "the atom (and its neighbours), its distance from the defect in Å, C_Q in MHz in the perfect film in r²SCAN, the same here in r²SCAN, LAK and HSE06, and η here in r²SCAN", "rows": ["O 132 (InGaZn) 1.85 5.13 3.92 3.64 4.11 0.54", "Ga 17 (4 O) 2.50 -9.9 -6.0 -6.0 -6.2 0.77", "Zn 61 (4 O) 2.64 -25.5 23.9 24.3 24.2 0.96", "In 11 (5 O) 2.64 -124 172 172 182 0.78", "O 129 (Ga2Zn) 2.65 5.49 5.41 5.01 5.62 0.32", "O 104 (InZn3) 2.65 2.16 1.96 1.82 2.04 0.02", "Zn 39 (4 O) 2.74 -17.1 -14.7 -15.0 -15.2 0.56", "O 128 (InZn3) 2.84 2.04 0.92 0.90 1.00 0.73", "Zn 44 (4 O) 3.16 9.3 12.4 12.6 12.6 0.76", "Zn 56 (4 O) 3.46 -19.1 -17.7 -17.9 -18.3 0.95", "O 133 (Ga2Zn) 3.56 5.49 5.47 5.01 5.70 0.42", "In 5 (6 O) 3.61 238 247 246 260 0.53", "O 105 (In2Zn2) 3.61 2.29 1.86 1.74 1.96 0.54", "Zn 67 (4 O) 3.61 12.2 10.9 11.2 11.2 0.75", "O 124 (In2Zn2) 3.62 1.64 1.65 1.61 1.70 0.59", "O 147 (In2Zn2) 3.72 -3.27 -3.12 -3.03 -3.27 0.77", "O 142 (In2GaZn) 3.74 1.67 1.96 1.86 1.99 0.18", "O 125 (GaZn3) 3.79 2.72 -2.36 -2.27 -2.52 0.94", "O 114 (Ga2Zn2) 3.95 2.24 2.85 2.66 2.97 0.89", "Ga 20 (4 O) 3.95 -10.9 -9.9 -9.9 -10.3 0.10"]}, "run_times": ["r²SCAN ground state, with core levels and field gradients, in VASP, 2 runs (156 to 157 atoms): 456 to 878 s each on 16 vCPUs (AMD EPYC).", "LAK ground state, with core levels and field gradients, in VASP (157 atoms): 792 s on 16 vCPUs (Intel Xeon).", "HSE06 ground state, with core levels and field gradients, in VASP (157 atoms): 3,056 s on 16 vCPUs (AMD EPYC)."]}